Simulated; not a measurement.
{"material": "amorphous Si₅₂C₄₈ at 2.292 g/cm³", "family": "covalent amorphous films", "design": {"base": "C", "second": "Si", "second_percent": 52, "third": null, "third_percent": 0, "fourth": null, "fourth_percent": 0, "packing": 89}, "nominal_atomic_percent": {"C": 48.0, "Si": 52.0}, "method": "One cell of this glass, which learned potentials quenched from the melt and DFT then relaxed. One cell's values scatter about the glass's. Springs hindered gas molecules from forming while it was hot, and where there is Si they also hinder any O from bonding to C or H. The density is an input. So fast a quench leaves far more dangling bonds than a real film has, and the composition may really crystallise or unmix. VASP then calculated the cells in r²SCAN+rVV10 at one k-point, without spin. A cell counts as relaxed if no force is over 0.15 eV/Å. A learned potential proposes how the ions follow a strain or a field, and directions in which it slides are pinned. That can leave one cell's modulus a fifth too high. The moduli are Voigt's averages, an upper bound. Neighbours are counted within 0.4 Å of the sum of their covalent radii but not across four-membered rings, and their means are over the atoms other than hydrogen. The mean bond length averages each kind of bond's median, and leaves out bonds to hydrogen. The formation energy is from the elements' crystals and molecules, whose runs had their own cutoff and k-meshes, with no correction. The electrons' responses are plain r²SCAN's. The spectrum is of independent electrons on a finer mesh, with the empty bands raised by HSE06's shift. The index is at 633 nm, from ε∞ in a finite field, with that spectrum's dispersion. A defect's absorption can pull a cell's index below √ε∞.", "check_against_measurements": {"summary": "Against measurements on deposited films, at their measured densities, this method's mean error, and its root-mean-square error in a change, were: Young's modulus 15% high and 31% (9 cases, and 4 with no value); index 31% high and 76% (10 cases, and 7 with no value); dielectric constant κ 4% low and 23% (13 cases, and 1 with no value). Over amorphous materials of all sorts, they were 1% high and 2% for 50 bond lengths, and 1% high and 13% for 53 coordination numbers. The index did no better than predicting no change. No formation energy or thermal conductivity was compared.", "properties": {"Young's modulus": {"bar": "missed, with an error in a change of 31%, against a bar of 22% and 143% for predicting no change", "least_change_taken_as_resolved": "37%"}, "dielectric constant κ": {"bar": "missed, with an error in a change of 23%, against a bar of 15% and 40% for predicting no change", "least_change_taken_as_resolved": "27%"}, "mean bond length": {"bar": "missed, with an error in a change of 2.7% among films, against a bar of 2% and 22% for predicting no change", "least_change_taken_as_resolved": "4%"}, "mean coordination number": {"bar": "missed, with an error in a change of 13% (15% among films), against a bar of 10% and 69% for predicting no change", "least_change_taken_as_resolved": "17%"}}, "failed": {"refractive index": "an error in a change of 76%, against a bar of 3.5% and 18% for predicting no change"}}, "atoms_in_the_cell": {"C": 48, "Si": 52}, "density_g_per_cm3": 2.292, "youngs_modulus_gpa": 174.579, "mean_coordination": 3.78, "mean_bond_length_angstrom": 1.932, "formation_energy_ev_per_atom": 0.307, "pressure_gpa": -8.272, "bulk_modulus_gpa": 80.689, "shear_modulus_gpa": 76.61, "failures": [], "structure_from_the_learned_potential": {"cubic_cell_side_angstrom": 11.385, "positions_angstrom": {"C": [[4.759, 6.216, 7.365], [4.588, 10.81, 2.447], [7.237, 1.655, 9.729], [2.206, 9.59, 4.151], [1.156, 2.963, 0.1], [7.134, 7.383, 9.009], [3.922, 9.233, 6.976], [0.917, 6.588, 3.546], [3.281, 2.181, 2.105], [2.764, 6.819, 5.356], [5.578, 9.155, 11.17], [1.955, 11.145, 1.056], [5.434, 3.802, 0.442], [9.582, 5.808, 4.731], [1.961, 1.195, 9.706], [10.326, 7.352, 8.653], [11.237, 8.352, 6.016], [10.566, 5.008, 1.522], [8.34, 1.466, 1.611], [2.699, 4.309, 8.83], [4.579, 4.735, 3.455], [0.976, 5.949, 10.597], [1.515, 2.159, 6.959], [10.248, 1.147, 11.138], [8.83, 4.858, 7.705], [8.468, 3.772, 10.845], [0.082, 1.795, 2.685], [11.011, 3.009, 8.751], [7.305, 2.041, 6.683], [7.696, 4.336, 2.558], [6.682, 4.788, 5.584], [5.844, 2.37, 3.446], [6.002, 4.35, 8.748], [6.668, 10.558, 8.651], [4.443, 0.686, 7.989], [1.884, 3.67, 4.359], [10.344, 2.848, 5.64], [4.293, 3.235, 6.27], [4.711, 0.633, 11.091], [0.486, 5.281, 6.702], [3.729, 0.81, 5.1], [9.987, 0.222, 7.408], [2.584, 5.137, 1.451], [2.047, 7.445, 8.174], [1.626, 10.596, 7.231], [2.766, 8.393, 1.318], [4.154, 6.502, 10.375], [2.776, 9.586, 10.151]], "Si": [[9.638, 4.233, 9.358], [3.954, 8.292, 11.138], [8.925, 4.445, 1.148], [5.712, 0.637, 9.52], [8.098, 4.707, 4.353], [1.326, 8.066, 4.681], [9.549, 7.419, 5.736], [8.663, 6.846, 8.035], [5.336, 3.723, 4.789], [2.434, 6.821, 2.311], [0.847, 4.736, 0.58], [10.975, 1.863, 7.141], [2.35, 0.836, 7.979], [10.751, 6.19, 9.943], [5.719, 6.326, 5.788], [7.226, 3.976, 7.255], [2.855, 10.458, 5.602], [0.07, 3.067, 3.992], [6.716, 3.481, 10.249], [3.01, 3.899, 2.841], [4.411, 1.073, 3.273], [2.452, 9.265, 8.351], [0.329, 7.111, 7.477], [2.889, 11.381, 10.782], [1.56, 5.43, 5.092], [10.83, 5.496, 3.276], [4.082, 6.517, 4.001], [8.057, 0.752, 7.984], [5.051, 1.543, 6.448], [2.576, 2.935, 10.268], [7.663, 2.24, 3.051], [10.146, 4.667, 6.255], [4.227, 2.33, 0.442], [11.154, 10.248, 6.983], [8.533, 1.772, 11.149], [6.63, 8.97, 9.688], [4.044, 5.103, 0.229], [1.603, 9.472, 0.283], [0.202, 1.937, 10.241], [2.695, 2.449, 5.575], [4.315, 4.367, 7.781], [5.687, 6.251, 9.002], [3.437, 7.387, 6.923], [1.145, 3.839, 7.85], [5.098, 10.356, 7.684], [5.228, 10.629, 0.808], [2.957, 9.937, 2.506], [10.142, 1.292, 1.56], [8.56, 2.435, 5.195], [1.542, 1.604, 1.57], [2.409, 6.129, 9.516], [5.899, 3.961, 2.284]]}}, "structure_relaxed_by_dft": {"cubic_cell_side_angstrom": 11.385, "positions_angstrom": {"C": [[4.747, 6.24, 7.386], [4.602, 10.802, 2.458], [7.237, 1.668, 9.707], [2.204, 9.6, 4.161], [1.146, 2.973, 0.098], [7.145, 7.365, 9.042], [3.93, 9.239, 6.958], [0.935, 6.563, 3.548], [3.281, 2.184, 2.1], [2.765, 6.818, 5.365], [5.616, 9.16, 11.203], [1.961, 11.156, 1.085], [5.448, 3.824, 0.443], [9.574, 5.812, 4.705], [1.961, 1.198, 9.716], [10.316, 7.336, 8.626], [11.235, 8.355, 6.003], [10.563, 5.057, 1.503], [8.292, 1.345, 1.584], [2.707, 4.331, 8.84], [4.565, 4.773, 3.471], [0.969, 5.981, 10.598], [1.52, 2.168, 6.969], [10.238, 1.108, 11.115], [8.822, 4.836, 7.707], [8.48, 3.754, 10.863], [0.051, 1.777, 2.675], [11.017, 3.007, 8.753], [7.243, 2.023, 6.676], [7.731, 4.278, 2.559], [6.664, 4.8, 5.588], [5.837, 2.387, 3.44], [5.998, 4.351, 8.749], [6.675, 10.55, 8.659], [4.443, 0.683, 8.0], [1.899, 3.653, 4.362], [10.345, 2.843, 5.649], [4.291, 3.244, 6.277], [4.728, 0.658, 11.098], [0.491, 5.285, 6.691], [3.761, 0.814, 5.116], [9.975, 0.231, 7.425], [2.585, 5.128, 1.436], [2.036, 7.462, 8.177], [1.622, 10.609, 7.211], [2.74, 8.386, 1.32], [4.164, 6.513, 10.375], [2.795, 9.602, 10.144]], "Si": [[9.628, 4.2, 9.363], [3.983, 8.301, 11.143], [8.942, 4.478, 1.138], [5.718, 0.648, 9.506], [8.103, 4.658, 4.379], [1.331, 8.063, 4.675], [9.576, 7.38, 5.741], [8.638, 6.817, 8.044], [5.33, 3.722, 4.782], [2.396, 6.811, 2.287], [0.82, 4.747, 0.568], [10.976, 1.863, 7.148], [2.359, 0.842, 7.977], [10.749, 6.18, 9.923], [5.634, 6.273, 5.785], [7.206, 3.962, 7.255], [2.863, 10.462, 5.625], [0.066, 3.084, 3.987], [6.734, 3.484, 10.24], [3.007, 3.897, 2.841], [4.399, 1.087, 3.272], [2.441, 9.286, 8.34], [0.331, 7.108, 7.464], [2.915, 0.019, 10.782], [1.57, 5.417, 5.088], [10.852, 5.414, 3.285], [4.073, 6.575, 3.984], [8.017, 0.769, 7.994], [5.09, 1.564, 6.454], [2.572, 2.949, 10.266], [7.672, 2.201, 3.021], [10.148, 4.637, 6.26], [4.229, 2.359, 0.432], [11.139, 10.268, 6.941], [8.529, 1.758, 11.147], [6.666, 8.974, 9.718], [4.065, 5.129, 0.242], [1.66, 9.51, 0.288], [0.19, 1.938, 10.25], [2.708, 2.442, 5.573], [4.321, 4.365, 7.79], [5.686, 6.239, 9.019], [3.425, 7.398, 6.931], [1.144, 3.847, 7.859], [5.102, 10.356, 7.684], [5.305, 10.663, 0.832], [2.971, 9.938, 2.526], [10.113, 1.265, 1.547], [8.538, 2.413, 5.179], [1.521, 1.629, 1.572], [2.4, 6.146, 9.516], [5.919, 3.974, 2.293]]}}, "run_times": ["melt and quenches on learned NEPs in LAMMPS, and an anneal on PET-MAD-S 1.6, 6 runs (100 atoms): 4,670 to 5,058 s each on 4 vCPUs (AMD EPYC).", "r²SCAN+rVV10 relaxation in VASP, 6 runs (100 atoms): 372 to 2,454 s each on 16 vCPUs (AMD EPYC).", "r²SCAN response to a field in VASP, 4 runs (100 atoms): 767 to 2,257 s each on 16 vCPUs (AMD EPYC, Intel Xeon).", "r²SCAN response to a field in VASP (again, by damped steps, as the Born charges had missed their sum rule), 4 runs (100 atoms): 2,135 to 7,849 s each on 16 vCPUs (AMD EPYC, Intel Xeon).", "r²SCAN+rVV10 force constants in VASP, 4 runs (100 atoms): 570 to 889 s each on 16 vCPUs (AMD EPYC).", "r²SCAN+rVV10 elastic constants in VASP, 6 runs (100 atoms): 506 to 1,333 s each on 16 vCPUs (AMD EPYC, Intel Xeon).", "HSE06 levels in VASP, 4 runs (100 atoms): 82 to 129 s each on 16 vCPUs (AMD EPYC, Intel Xeon).", "r²SCAN optical spectrum in VASP, 4 runs (100 atoms): 282 to 467 s each on 16 vCPUs (AMD EPYC, Intel Xeon)."]}